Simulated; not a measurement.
{"formula": "ScFe4P2", "space_group": "P4_2/mnm", "property": "magnetocrystalline anisotropy and orbital moments", "method": {"name": "r²SCAN with spin–orbit coupling, in the projected form, by second variation, summed by tetrahedra, without the spins' canting", "program": "dft", "known_error": "On 20 ferromagnetic metals in our tests, given their measured structures and orders, it had the measured easy direction for 16 and the anisotropy constant within a factor of two for 10, but another order can reverse its sign. r²SCAN has no unique form for spins that can tilt. On 60 random magnets with small cells, in the DFT code but with smearing, older PAW data and coarser k-meshes, the spin–orbit part in its multicollinear form, which we trust less, differed from the projected form's by a median of 21%, and had the other sign for 6."}, "notes": ["The anisotropy field is 2K/M, the magnetic hardness is √(K/μ₀M²), and the bound on the energy product is for a coercivity as large as that field.", "The anisotropy is for 0 K, and includes the dipolar energy. We haven't tested the orbital moments against measurements.", "The remaining notes are on the crystal's structure and ground state.", "r²SCAN puts the magnetic metals Cr, Fe and Co too low in energy beside many of their compounds, so one that has been made can seem unstable, most of all where that element is among its competing phases.", "r²SCAN can give a metal moments that are too large, or that the real one lacks, and can choose the wrong order."], "values": {"anisotropy_constant_MJ_per_m3": 0.84, "anisotropy_energy_meV_per_magnetic_atom": 0.12, "easy_axis": "c", "direction_is_clear_of_the_k_point_error": true, "anisotropy_field_T": 1.7, "magnetic_hardness_parameter": 0.81, "bound_on_the_energy_product_kJ_per_m3": 320, "spin_magnetisation_T": 1.27, "orbital_moments_μB": {"spins along c": {"Sc": -0.018, "Fe": 0.064}, "spins along a": {"Sc": -0.014, "Fe": 0.059}}}, "structure": {"cell": {"a": 7.197, "c": 3.529}, "sites": [["Sc", "2a", 0, 0, 0], ["Fe", "8i", 0.1611, 0.5863, 0], ["P", "4f", 0.2914, 0.2914, 0]], "relaxed_in": "r²SCAN", "starting_structure": "a calculated one from the Materials Project"}, "ground_state": {"method": "r²SCAN", "program": "dft", "energy_above_hull_meV_per_atom": 19, "magnetic_order": "ferromagnetic"}, "notes_on_the_results": {"notes": ["Spin–orbit coupling is added to the collinear state by second variation. In r²SCAN the spin moments within atomic spheres are Sc −0.17, Fe 2.61 μB.", "The easy axis is c. Spins at right angles to it, along a, cost 0.120 meV per magnetic atom more, so K = 0.84 MJ/m³, to within about 0.08 from the k-points and how they are summed.", "In meV per magnetic atom, the energy along a less that along c is made of +0.084 from spin–orbit coupling in second variation with smearing, +0.022 from removing the smearing and +0.014 from the dipolar fields between the atoms (without a sample's shape). Half the change in each element's spin–orbit energy is Sc +0.000, Fe +0.079, P +0.003. That splits what two elements cause together equally between them, and would add up to the first part if second order were exact.", "Orbital moments are means over a site's atoms, projected on orthogonalised (Löwdin) atomic orbitals, in second variation, and positive where parallel to the atom's spin.", "The dipolar part is summed over the spin density of the run without spin–orbit coupling. It leaves out each atom's field on itself, taking an atom to be all the points that lie nearest to it. With touching spheres as the atoms, it would be +0.016 meV per magnetic atom, in place of +0.014.", "In its projected form, r²SCAN sees the spin density only along the direction that is being tested, so a tilt of the spins away from that direction has no exchange field. Symmetry lets the spins cant when they lie along some of these directions. The projected form leaves out the energy of that canting, which can exceed the whole anisotropy, and reverse its sign.", "The finest k-mesh has 5,832 points. The directions' energies are summed on it by tetrahedra, which have no smearing but converge more slowly with the k-mesh. The density, the spin and orbital moments and the elements' shares have a Gaussian smearing of 0.1 eV. The PAW data and the cutoff, of 561 eV, are the defaults of the DFT code."]}, "run_times": {"this_property": ["r²SCAN single point (14 atoms, 216 k-points, spin-polarised): 29 s on 4 vCPUs (Intel Xeon).", "NumPy and SciPy, dipolar sum over the spin density: 7 s on 4 vCPUs (Intel Xeon).", "r²SCAN single point with force-theorem magnetic anisotropy, continued from the converged state, 2 runs (14 atoms, 216 k-points, spin-polarised): 3.9 min (1,728-point k-mesh for the non-self-consistent bands) and 9.1 min (5,832-point k-mesh for the non-self-consistent bands) on 4 vCPUs (Intel Xeon).", "Together these used 54 vCPU-minutes."]}}